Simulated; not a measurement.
{"formula": "Hg4TeSeS2", "space_group": "I-42m", "property": "phonon spectrum", "method": {"name": "harmonic phonons by finite displacements in r²SCAN+rVV10", "program": "Our DFT code for the forces and phonopy 4.13 for the interpolation, with our own scripts for the force constants and sums", "known_error": "In our tests of r²SCAN, 11 of 136 crystals with a measured structure had an imaginary mode, and in 7 crystals whose lowest mode was at 20i to 73i cm⁻¹, VASP's lay within 9 cm⁻¹ of it."}, "notes": ["The force constants are from frozen waves at 4 distinct wavevectors, on a superlattice that is at least 12 Å across. The softest waves were calculated again with more k-points.", "The electrons are smeared by 0.15 eV, which weakens any anomaly that comes from the Fermi surface.", "The zone's boundary is listed only where a wave doubles the cell.", "In a metal an imaginary mode can depend on the functional: in our test on a compound without moments, one of about 70i cm⁻¹ in r²SCAN was a real 75 in PBEsol.", "The k-points can move a metal's low modes far: in our tests a denser mesh raised one by half in one metal, and made a large imaginary one real in another.", "The dispersion's lines are in the reciprocal axes of the conventional cell, and run from Γ up to the wave that doubles the primitive cell. A point with * is interpolated, which is least sure for the lowest branches, and can make a real mode imaginary. A mode with * that lies below the lowest calculated one may be the interpolation's own error.", "A negative frequency is an imaginary one.", "Wavevectors q are in the reciprocal axes of the conventional cell.", "The values leave out spin–orbit coupling."], "caution": "Some of these results are doubtful; see the notes after them.", "values": {"has_imaginary_modes": true, "most_imaginary_frequency_cm-1": -10, "most_imaginary_at": "q = (0, 0, 1)", "highest_frequency_cm-1": 261, "optical_frequencies_at_gamma_cm-1": [10, 10, 19, 19, 25, 33, 89, 89, 96, 121, 121, 122, 160, 160, 160, 214, 214, 222, 252, 255, 255], "frequencies_at_zone_boundary_cm-1": {"q = (0, 0, 1)": [-10, 9, 9, 13, 13, 17, 28, 28, 66, 73, 95, 97, 132, 132, 142, 164, 164, 170, 215, 215, 243, 245, 248, 248], "q = (1/2, 0, 1/2)": [14, 16, 22, 25, 25, 26, 29, 32, 72, 73, 86, 88, 133, 136, 140, 157, 162, 168, 228, 229, 242, 245, 246, 247], "q = (1/2, 1/2, 0)": [15, 17, 17, 19, 19, 20, 20, 36, 80, 80, 83, 88, 131, 131, 133, 160, 161, 167, 208, 214, 233, 240, 252, 261]}, "dispersion_cm-1": {"(ζ, 0, 0)": {"ζ = 0": [0, 0, 0, 10, 10, 19, 19, 25, 33, 89, 89, 96, 121, 121, 122, 160, 160, 160, 214, 214, 222, 252, 255, 255], "ζ = 1/4*": [-9, 14, 16, 20, 22, 24, 25, 32, 39, 87, 89, 93, 128, 129, 132, 158, 161, 162, 217, 224, 231, 242, 253, 254], "ζ = 1/2*": [-12, 21, 23, 24, 26, 26, 29, 34, 67, 77, 82, 91, 134, 136, 139, 159, 162, 166, 228, 230, 243, 245, 246, 246], "ζ = 3/4*": [-11, 13, 17, 20, 23, 26, 30, 34, 66, 74, 87, 94, 135, 135, 139, 164, 165, 166, 220, 227, 239, 241, 250, 251], "ζ = 1": [-10, 9, 9, 13, 13, 17, 28, 28, 66, 73, 95, 97, 132, 132, 142, 164, 164, 170, 215, 215, 243, 245, 248, 248]}, "(ζ, ζ, 0)": {"ζ = 0": [0, 0, 0, 10, 10, 19, 19, 25, 33, 89, 89, 96, 121, 121, 122, 160, 160, 160, 214, 214, 222, 252, 255, 255], "ζ = 1/12*": [-5, 10, 11, 14, 18, 19, 20, 25, 32, 89, 89, 95, 123, 123, 125, 159, 160, 161, 215, 216, 225, 249, 255, 255], "ζ = 1/8*": [-4, 11, 15, 16, 18, 22, 26, 27, 32, 88, 89, 94, 124, 125, 128, 159, 160, 161, 215, 218, 228, 245, 254, 256], "ζ = 1/4*": [7, 13, 14, 19, 23, 28, 29, 30, 49, 86, 89, 92, 129, 131, 137, 157, 161, 163, 216, 226, 232, 244, 246, 256], "ζ = 3/8*": [12, 14, 14, 19, 22, 23, 26, 35, 67, 84, 88, 88, 131, 133, 134, 158, 162, 165, 215, 216, 236, 237, 254, 257], "ζ = 1/2": [15, 17, 17, 19, 19, 20, 20, 36, 80, 80, 83, 88, 131, 131, 133, 160, 161, 167, 208, 214, 233, 240, 252, 261]}, "(0, 0, ζ)": {"ζ = 0": [0, 0, 0, 10, 10, 19, 19, 25, 33, 89, 89, 96, 121, 121, 122, 160, 160, 160, 214, 214, 222, 252, 255, 255], "ζ = 1/4*": [6, 6, 13, 13, 18, 18, 20, 23, 31, 90, 90, 94, 123, 123, 127, 161, 161, 161, 214, 214, 225, 251, 254, 254], "ζ = 1/2*": [10, 10, 15, 15, 16, 21, 21, 25, 39, 88, 92, 94, 127, 127, 135, 162, 162, 163, 215, 215, 232, 249, 252, 252], "ζ = 3/4*": [-3, 11, 11, 12, 12, 19, 26, 26, 55, 80, 94, 96, 131, 131, 141, 163, 163, 168, 215, 215, 240, 246, 249, 249], "ζ = 1": [-10, 9, 9, 13, 13, 17, 28, 28, 66, 73, 95, 97, 132, 132, 142, 164, 164, 170, 215, 215, 243, 245, 248, 248]}}, "density_of_states": {"bin_width_cm-1": 20, "percent_of_modes": [12, 20, 1, 4, 11, 0, 12, 3, 9, 0, 4, 10, 11, 0], "percent_imaginary": 1.3}, "mean_frequency_cm-1": null, "zero_point_energy_meV_per_atom": null, "vibrational_entropy_J_per_K_mol_atoms": null, "isochoric_heat_capacity_J_per_K_mol_atoms": null}, "structure": {"cell": {"a": 6.117, "c": 12.222}, "sites": [["Hg", "8i", 0.2406, 0.2406, 0.3649], ["Te", "2a", 0, 0, 0], ["Se", "2b", 0, 0, 0.5], ["S", "4d", 0, 0.5, 0.25]], "relaxed_in": "r²SCAN+rVV10", "starting_structure": "a calculated one from the Alexandria database"}, "ground_state": {"method": "r²SCAN+rVV10", "program": "our DFT code", "energy_above_hull_meV_per_atom": 45, "magnetic_order": "none"}, "notes_on_the_results": {"notes": ["There are imaginary modes at 1 of the 4 wavevectors that were calculated. The lowest calculated mode is 10i cm⁻¹ at the zone-boundary point q = (0, 0, 1). It has 94% of its kinetic energy on Hg, and moves the atoms mostly perpendicular to c. Hg moves furthest. So the crystal, as calculated, would probably distort at 0 K, unless zero-point motion prevents it. Heat can make such a structure stable, which harmonic phonons can't show.", "The sums over the modes don't count as values, since they need every mode to be real. With every imaginary mode, which is 1.3% of all, taken as a real one of the same size, the sums over the zone give a mean frequency of 117 cm⁻¹, a zero-point energy of 21.7 meV per atom, and at 298 K an entropy of 50.4 and a heat capacity of 24.0 J/(K·mol of atoms). The lowest gap in the spectrum runs from 97 to 121 cm⁻¹.", "It's calculated as a metal, without LO–TO splitting, so if the real crystal has a gap, the top of each band of modes may be too low.", "The remaining notes are on the crystal's structure and ground state.", "The ground state's bands, in r²SCAN+rVV10, touch or overlap only slightly, and that functional can close a real gap."]}, "run_times": {"this_property": ["Our DFT code, r²SCAN+rVV10 single point (8 atoms, 8×8×8 k-mesh): 40 s on 4 vCPUs (AMD EPYC).", "Our DFT code, r²SCAN+rVV10 single point, 61 runs: from 25 s (8 atoms, 1,024 k-points) to 2.7 min (16 atoms, 512 k-points) on 16 vCPUs, summing to 82 min.", "phonopy, phonon spectrum and thermal properties from given force constants (8 atoms): 1 s on 4 vCPUs (Intel Xeon).", "phonopy, phonon density of states from given force constants (8 atoms): 1 s on 4 vCPUs (Intel Xeon).", "phonopy, phonon dispersion from given force constants (8 atoms): 2 s on 4 vCPUs (Intel Xeon).", "Together these used 22 vCPU-hours."]}}